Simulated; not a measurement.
{"formula": "Li2Ca4Si4O13", "space_group": "P-1", "property": "band gap under pressure", "method": {"name": "r²SCAN, from cells of slightly less and more volume with the shape and atoms relaxed, at 0 K", "program": "dft", "known_error": "In our tests of r²SCAN on nine mostly stiff crystals without moments, the gap's dE/d ln V was on average 1.0 eV from the measured one and its dE/dP 7 meV per GPa, though a soft crystal's error per GPa can be many times that."}, "notes": ["The remaining notes are on the crystal's structure and ground state.", "The gap in r²SCAN is typically 20 to 30% too narrow, by our tests."], "structure": {"cell": {"a": 7.168, "b": 8.214, "c": 10.451, "alpha": 70.82, "beta": 90.08, "gamma": 77.8}, "sites": [["Li", "2i", 0.1907, 0.076, 0.3886], ["Li", "2i", 0.2556, 0.0927, 0.9079], ["Ca", "2i", 0.0756, 0.7103, 0.9064], ["Ca", "2i", 0.0869, 0.6892, 0.5036], ["Ca", "2i", 0.43, 0.2918, 0.1083], ["Ca", "2i", 0.4313, 0.2964, 0.4962], ["Si", "2i", 0.0764, 0.5822, 0.2223], ["Si", "2i", 0.2613, 0.9259, 0.679], ["Si", "2i", 0.2833, 0.8839, 0.1953], ["Si", "2i", 0.3615, 0.4061, 0.7802], ["O", "2i", 0.0912, 0.8224, 0.6653], ["O", "2i", 0.1365, 0.4892, 0.3813], ["O", "2i", 0.1346, 0.4644, 0.1264], ["O", "2i", 0.1454, 0.7691, 0.1519], ["O", "2i", 0.1565, 0.3431, 0.7995], ["O", "2i", 0.2069, 0.1232, 0.5657], ["O", "2i", 0.227, 0.0884, 0.0989], ["O", "2i", 0.2674, 0.912, 0.8399], ["O", "2i", 0.2797, 0.8539, 0.3558], ["O", "2i", 0.3787, 0.5085, 0.8848], ["O", "2i", 0.3832, 0.4969, 0.622], ["O", "2i", 0.4793, 0.8306, 0.6603], ["O", "2i", 0.4984, 0.7964, 0.1583]], "relaxed_in": "r²SCAN", "starting_structure": "a calculated one from the Materials Project"}, "values": {"gap_slope_with_pressure_meV_per_GPa": 56.2, "gap_slope_with_log_volume_eV": -4.78, "least_direct_gap_slope_with_log_volume_eV": -4.77, "hydrostatic_bulk_modulus_GPa": 85.0}, "ground_state": {"method": "r²SCAN", "program": "dft", "energy_above_hull_meV_per_atom": 4, "band_gap_eV": 5.21, "magnetic_order": "none"}, "notes_on_the_results": {"notes": ["With 2% less and more volume (steps of 0.02 in ln V), and the shape and atoms relaxed, the pressure changes by +1.77 and −1.63 GPa, which is a bulk modulus of 85.0 GPa. Each 1% of volume changes a by 0.32%, b by 0.33% and c by 0.40%, and the angles too.", "The r²SCAN gap changes by +95 meV when squeezed and by −96 meV when stretched, so dE/d ln V is −4.78 eV and dE/dP is 56.2 meV per GPa.", "The least direct gap changes by +95 meV when squeezed and by −95 meV when stretched, so its dE/d ln V is −4.77 eV and its dE/dP is 56.1 meV per GPa."]}, "run_times": {"this_property": ["r²SCAN relaxation in a fixed cell, 9 runs (46 atoms, 72 k-points): from 39 s (4 steps) to 3.8 min (6 steps) on 16 vCPUs, summing to 15 min.", "r²SCAN single point with band energies, 3 runs (46 atoms): from 20 s (18 k-points, bands at 55 k-points) to 33 s (24 k-points, bands at 55 k-points) on 16 vCPUs, summing to 85 s.", "Together these used 4.5 vCPU-hours."]}}